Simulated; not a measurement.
{"formula": "C6H18B10O2", "space_group": "P-1", "property": "refractive index and optical absorption", "method": {"name": "r²SCAN+rVV10 by independent particles, moved to HSE06's gap, without excitons, local fields, phonons or spin–orbit coupling", "program": "dft", "known_error": "In our tests on three crystals of molecules or rare-gas atoms the refractive index was 6 to 9% too high, partly because their relaxed cells are denser than the measured ones."}, "notes": ["The onsets rest on HSE06's gap, which is too narrow in such crystals, and leave out excitons, which lower a real edge and so take back much of that error, or reverse it. In our two tests, that gap lay 0.3 and 0.4 eV above the measured edge of absorption.", "Coordinates of k are in the reciprocal axes of the conventional cell.", "The remaining notes are on the crystal's structure and ground state.", "In a crystal of molecules, the gap in r²SCAN+rVV10 was typically 35 to 45% narrower than by G₀W₀ in our tests."], "structure": {"cell": {"a": 7.04, "b": 7.424, "c": 11.699, "alpha": 84.46, "beta": 87.66, "gamma": 89.17}, "sites": [["C", "2i", 0.0276, 0.1887, 0.3685], ["C", "2i", 0.096, 0.6667, 0.6916], ["C", "2i", 0.2643, 0.9916, 0.0889], ["C", "2i", 0.3288, 0.6726, 0.6615], ["C", "2i", 0.376, 0.8793, 0.1761], ["C", "2i", 0.4049, 0.8208, 0.5751], ["H", "2i", 0.0455, 0.2138, 0.4577], ["H", "2i", 0.0328, 0.9452, 0.634], ["H", "2i", 0.0841, 0.3554, 0.1209], ["H", "2i", 0.0675, 0.2472, 0.909], ["H", "2i", 0.1331, 0.5837, 0.31], ["H", "2i", 0.167, 0.1876, 0.3245], ["H", "2i", 0.134, 0.0408, 0.1289], ["H", "2i", 0.1694, 0.5255, 0.5108], ["H", "2i", 0.2327, 0.9155, 0.017], ["H", "2i", 0.2216, 0.1682, 0.6699], ["H", "2i", 0.2448, 0.8868, 0.8072], ["H", "2i", 0.3064, 0.5503, 0.9869], ["H", "2i", 0.3139, 0.8441, 0.5018], ["H", "2i", 0.3495, 0.1083, 0.055], ["H", "2i", 0.4226, 0.9455, 0.6151], ["H", "2i", 0.3997, 0.3362, 0.2089], ["H", "2i", 0.4486, 0.5627, 0.3988], ["H", "2i", 0.4562, 0.2218, 0.458], ["B", "2i", 0.0213, 0.449, 0.7181], ["B", "2i", 0.051, 0.5859, 0.8316], ["B", "2i", 0.1375, 0.3606, 0.8428], ["B", "2i", 0.1978, 0.5081, 0.6099], ["B", "2i", 0.228, 0.313, 0.7044], ["B", "2i", 0.2436, 0.7311, 0.793], ["B", "2i", 0.2762, 0.5372, 0.8891], ["B", "2i", 0.3872, 0.3663, 0.811], ["B", "2i", 0.4227, 0.4594, 0.6662], ["B", "2i", 0.451, 0.5982, 0.7791], ["O", "2i", 0.3707, 0.8981, 0.2781], ["O", "2i", 0.4872, 0.7577, 0.1275]], "relaxed_in": "r²SCAN+rVV10", "starting_structure": "a measured one from the Crystallography Open Database"}, "values": {"refractive_index_at_long_wavelengths": 1.7, "electronic_permittivity": 2.9, "refractive_index_at_589_nm": 1.72, "refractive_index_at_589_nm_by_polarisation": {"at 41° from a": 1.7, "at 38° from c": 1.73, "at 49° from b": 1.74}, "birefringence_at_long_wavelengths": 0.043, "birefringence_at_589_nm": 0.045, "abbe_number": 53, "onset_of_direct_absorption_at_1_per_μm_eV": 6.79, "onset_above_band_gap_eV": 0.11, "onset_of_direct_absorption_at_10_per_μm_eV": 7.32, "direct_absorption_at_589_nm_per_μm": 0, "efficiency_of_an_ideal_solar_cell_0.5_μm_thick_by_direct_absorption_percent": 0.0}, "ground_state": {"method": "r²SCAN+rVV10", "program": "dft", "energy_above_hull_meV_per_atom": 174, "magnetic_order": "none"}, "notes_on_the_results": {"notes": ["Every transition is moved up by 1.25 eV, which makes the least direct gap 6.69 eV, as in HSE06. That is also its band gap, to within 0.02 eV.", "The transition across r²SCAN+rVV10's least direct gap, at a point near k = (0.36, 0.19, 0.53), is forbidden or nearly so: its Kane energy 2|p|²/m is under 0.01 eV. The first transition at that point whose mean Kane energy is 1 eV or more lies 1.44 eV higher.", "Some polarisation reaches 1 per μm at 6.73 eV, and each has done so by 6.98 eV. But they don't all reach it at once until 7.33 eV.", "Up to 14 eV, the mean ε₂, smoothed by 0.1 eV, has peaks of 1.0 at 7.4 eV, 4.3 at 8.7 eV and 4.4 at 12.0 eV.", "The remaining notes are on the crystal's structure and ground state.", "Its volume ends 9% smaller than in the measured structure from which it began. The calculation leaves out thermal and zero-point expansion."]}, "run_times": {"this_property": ["HSE06 single point with band energies (72 atoms, 12 k-points, bands at 8 k-points): 17 s on 32 vCPUs (AMD EPYC).", "r²SCAN+rVV10 single point with independent-particle optics (72 atoms, 32 k-points, 242 bands, k·p interpolation between the k-points): 61 s on 16 vCPUs (Intel Xeon).", "r²SCAN+rVV10 single point with independent-particle optics (72 atoms, 32 k-points, 1 k-point for the optics, 110 empty bands): 35 s on 16 vCPUs (Intel Xeon).", "Together these used 35 vCPU-minutes."]}}